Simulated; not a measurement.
{"formula": "Cu2NiGeO4", "space_group": "Fmm2", "property": "magnetic ordering temperature, exchange couplings and magnons", "method": {"name": "r²SCAN linear response, with a classical Monte Carlo", "program": "The DFT code and UppASD 6.0.2"}, "notes": ["These values belong to the calculated collinear order, which may well not be the real one, and another order would have others.", "The spins are turned slightly, with all the electrons free to relax, and the energy is mapped on E = −Σ J e·e over pairs of unit vectors, so a positive J favours parallel spins.", "The response leaves out the U with which the crystal was relaxed.", "The Curie–Weiss temperature is much rougher than an ordering temperature, and can have the wrong sign where couplings compete.", "A coupling's neighbours are the number of such pairs that an atom of its first site has, on average.", "The remaining notes are on the crystal's structure and ground state.", "r²SCAN binds monovalent Cu in oxides too weakly against divalent Cu and the metal, by about 0.1 eV for each Cu atom in our test against measurement. So it makes Cu₂O unstable against CuO and Cu, though the real one is stable.", "r²SCAN+U can choose the wrong magnetic order, or give one to a crystal that really has none."], "caution": "Some of these results are doubtful; see the notes after them.", "structure": {"cell": {"a": 6.141, "b": 6.515, "c": 9.265}, "sites": [["Cu", "8b", 0.25, 0.25, 0], ["Ni", "4a", 0, 0, 0.2225], ["Ge", "4a", 0, 0, 0.7597], ["O", "8c", 0, 0.2193, 0.6481], ["O", "8d", 0.2441, 0, 0.8617]], "relaxed_in": "r²SCAN+U (U = 2.4 eV on Ni)", "starting_structure": "a calculated one from the Alexandria database"}, "values": {"curie_temperature_K": 39, "mean_field_temperature_K": 52, "curie_weiss_temperature_K": 52, "model_keeps_the_order": true, "magnon_bandwidth_meV": 26, "spin_wave_stiffness_meV_Å2": 53, "exchange_stiffness_pJ_per_m": 0.46, "mean_spins_with_what_they_induce_μB": {"Ni": 2.03}, "chief_couplings": [{"pair": "Ni–Ni", "distance_Å": 4.48, "neighbours": 4, "J_meV": 2.05}, {"pair": "Ni–Ni", "distance_Å": 5.56, "neighbours": 4, "J_meV": 1.12}, {"pair": "Ni–Ni", "distance_Å": 5.66, "neighbours": 4, "J_meV": 0.56}, {"pair": "Ni–Ni", "distance_Å": 6.14, "neighbours": 2, "J_meV": -1.46}, {"pair": "Ni–Ni", "distance_Å": 8.35, "neighbours": 8, "J_meV": 0.05}]}, "ground_state": {"method": "r²SCAN+U", "program": "dft", "energy_above_hull_meV_per_atom": 217, "magnetic_order": "ferromagnetic", "kind_of_order_is_decided_in_this_method": false}, "notes_on_the_results": {"notes": ["An oxide or a halide without a gap is often a false metal, whose couplings can be far from the real crystal's.", "In this calculation it is a metal. The moment on Cu (0.13 μB) counts as induced, and not as a spin. Induced moments are by Hirshfeld's partitioning.", "All of one atom's couplings add up to: Ni +13.4 meV. The model fades them out between 12 and 24 Å, and each sum is of the faded ones, though the chief couplings are given whole.", "In the model this order is stable against every small turn, so no spiral, canting or other order lies lower.", "The magnons are from linear spin-wave theory without anisotropy. Their stiffness is the geometric mean of three principal values that run from 21 to 100 meV Å². The higher magnons would be broadened by the electrons' spin flips.", "The response is on a k-mesh of 1,024 points, with a smearing of 0.1 eV.", "A metal's distant couplings converge slowly. In our test on 142 metals of up to 16 atoms, by the force theorem, a k-mesh 1.5 times as fine, with the couplings faded out by 36 Å, changed the mean-field temperature by a median 1%. It changed those stiffnesses and magnon speeds that we would give as values by a median 3%, and one in ten by over 14%, and it reversed the order's stability against small turns in 9 of the metals.", "The remaining notes are on the crystal's structure and ground state.", "Another structure of this formula, one built by analogy with a form of Cu₂NiSnO₄, in space group P2/m, lies 210 meV per atom below the crystal.", "The magnetic order is undecided, since the lowest states are too close to rank with confidence.", "The crystal comes out as a metal with its U, which suits insulators: a U favours moments, and an order of charges or orbitals that would open a gap can be missed."]}, "run_times": {"this_property": ["r²SCAN single point (8 atoms, 144 k-points, spin-polarised, light settings): 16 s on 4 vCPUs (AMD EPYC).", "r²SCAN single point with exchange couplings (8 atoms, 1,024 k-points, spin-polarised): 9.6 min on 8 vCPUs (Intel Xeon).", "UppASD, classical Heisenberg Monte Carlo temperature scan with the model's ground state and spin waves (1 spin and 300 couplings per cell, supercells of some thousands of spins): 5.0 min on 2 vCPUs (AMD EPYC).", "Together these used 88 vCPU-minutes."]}}